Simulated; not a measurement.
{"defect": "Ta in place of Hf", "place": "1.0 Å into the monoclinic HfO₂ from interface 2, monoclinic HfO₂(001) over amorphous SiO₂", "stack": "monoclinic HfO₂(001) on amorphous SiO₂", "series": ["an impurity on one Hf site of monoclinic HfO₂ (at atom Hf4) in a stack of monoclinic HfO₂(001) on amorphous SiO₂, by its element"], "model": "The clean cell has 267 atoms and is 11.5 × 11.6 Å in the plane. It repeats 13 Å of monoclinic HfO₂ and 14 Å of amorphous SiO₂, with no vacuum. The periodic stack has 13 Å of monoclinic HfO₂(001), at its own lattice, and 14 Å of amorphous SiO₂, with two abrupt interfaces and no hydrogen. The glass was melted and quenched between the crystal's faces, with springs to keep the crystal whole, on the learned potential NEP89, and then annealed on the learned potential PET-MAD, while a restraint kept the layers from polarising along the normal. This one was chosen from 8 that r²SCAN relaxed, by their energies, gaps, built-in fields and odd coordinations. r²SCAN aged it by keeping whichever of 377 local disturbances lowered it, and relaxed its atoms and its period. It is one model of many possible local structures.", "method": "Plane-wave PAW DFT in our DFT code, with waves that fade out about a cutoff of 510 eV and end at 561, the one k-point (¼, ¼, ¼) and 0.01 eV of Gaussian smearing. The meta-GGA r²SCAN and the screened hybrid HSE06 each relaxed all the atoms, at a fixed lattice. The learned potential PET-MAD, which knows no charge, relaxed 44 starts near this site and proposed 10 forms. Rough neutral single points, and then the relaxed states' orbitals, suggested which charges could be stable with the Fermi level between about -0.6 and 6.9 eV on HSE06's scale below. No charge past ±4 was tried, nor past ±2 in a cell that differs from the clean one only by an O atom or an added H. r²SCAN relaxed the likeliest forms, and some that were built by rule, with the charge +1, 0, −1 or −2. In each charge that it held, it also relaxed any new form among the lowest two that another learned potential found from those forms and 32 or more distortions. That search had two rounds, whose starts and forms are counted together, repeats included. The second had more and other distortions, and handed up to twice as many forms to r²SCAN. HSE06 relaxed the lowest of them and further starts, with the charge +1, 0, −1 or −2. Each charge's lowest state was then solved again, in every functional, with a free spin and a search for lower electronic states. A charge counts only if it stays at the defect. Its periodic images are removed by this study's own solution of Komsa and Pasquarello's model, with a Gaussian charge and a fitted dipole between layers of calculated permittivity, lined up at the far atoms. As a check, HSE06 relaxed each state again in a cell of twice the area, without that search. A layer's band edges are calculated apart, in the same functional on a k-mesh, and lined up by the potential at its inner atoms. They are the bulk material's, and lack a thin layer's confinement, though a monolayer's are those of the lone sheet. A crystal's have r²SCAN's shift from spin–orbit coupling, which nothing else has, and a glass's lie in the tails of its bands. No energy has vibrations or temperature.", "known_errors": "Against 10 measured levels of dangling bonds at Si and SiC under SiO₂, HSE06 was 0.58 eV off on average (28% of the gap). That failed our check, as it did no better between like cases than predicting no change. On Si its +1/0 levels were on average 0.31 eV too low (28%), and its 0/−1 levels 0.13 eV too high (12%). On SiC those of a C adatom over a second-layer C, which may not be the measured centre, were 2.01 eV too high (62%). Against 46 measured levels of main-group defects in bulk crystals, placed in the middle of such stacks' channels, HSE06 gave a value for 43, and was 0.13 eV off on average (7% of the gap). That missed our marks, but beat predicting no change between like cases. Against 24 measured levels of transition metals placed likewise, HSE06 was 0.18 eV off on average (13% of the gap). That passed our check. Against 9 measured levels in insulators, which are less surely assigned, HSE06 gave a value for 7, and was 0.54 eV off on average (8% of the insulator's calculated gap), mostly too low. That missed our marks, but beat predicting no change between like cases. Against 36 measured valence offsets at insulators, HSE06 was 0.73 eV off on average (36% of their size), mostly too low. That missed our marks, but beat predicting no change between like cases. HSE06's isotropic hyperfine couplings were a median of 22% from 9 measured ones. That missed our marks, but beat predicting no change between like cases. This stack's HSE06 barrier for holes from monoclinic HfO₂ into amorphous SiO₂, as a mean over its interfaces, is 0.44 eV (43%) under the median of 2 laboratories' measurements. A 4×4 k-mesh moved r²SCAN's formation energies of seven defects by up to 0.03 eV (about 1%) in a stack on Si that is 12 Å wide, and a Si vacancy's by 0.18 eV (about 5%) in one of 11 Å. The search for forms had one round unless the method says two, and it can miss a lower one, above all in a glass. After one round, a harder search put some charge over 0.1 eV lower in r²SCAN in 18 of 70 random defects, by 0.55 eV on average (19% of those formation energies) and up to 1.3. After two, a third round did so in 8 of 50 others, by 0.47 eV on average (23% of those formation energies) and up to 1.0. A state with fewer than two unpaired electrons had our DFT code's light search for lower electronic states, and its standard one lowered none of 180 such states. In 139 defects, VASP's r²SCAN levels on the same structures differed by 0.02 eV on average (0.8% of the first layer's HSE06 gap).", "conventions": "Edges, levels and orbitals count from each functional's own valence edge of monoclinic HfO₂, where that layer comes nearest to the defect. A formation energy has the Fermi level there, and exchanges atoms with bcc Ta and hcp Hf. A solid element has its r²SCAN structure, a dense k-mesh, and no spin unless it's Cr, Mn, Fe, Co or Ni. A hybrid's energy for a metal is a doubtful zero, as the program often warned there of an unstable state, and its search lowered Co and Ni by 0.1 to 0.3 eV an atom. Atoms keep their numbers in the clean stack. The near atoms' places count from the defect's centre, with z across the layers. Each is at its periodic image nearest that, so a bond may cross the cell's edge. An IAO charge is an atom's charge in our DFT code's intrinsic atomic orbitals. A distortion includes any shift of whole layers against each other, which so small a cell can exaggerate.", "the_site_in_the_clean_stack_in_HSE06": {"atoms": [{"atom": "Hf4", "bonds_angstrom": ["O 1.932", "O 1.947", "O 2.048", "O 2.155", "O 2.272", "O 2.478", "O 2.699"], "iao_charge": 1.6}]}, "band_edges_eV": {"HSE06": {"monoclinic HfO₂": {"valence": 0.0, "conduction": 5.68}, "amorphous SiO₂": {"valence": -0.61, "conduction": 6.86}}, "HISS": {"monoclinic HfO₂": {"valence": 0.0, "conduction": 6.51}, "amorphous SiO₂": {"valence": -0.67, "conduction": 7.87}}, "TASK": {"monoclinic HfO₂": {"valence": 0.0, "conduction": 5.51}, "amorphous SiO₂": {"valence": -0.54, "conduction": 7.96}}, "r²SCAN": {"monoclinic HfO₂": {"valence": 0.0, "conduction": 4.58}, "amorphous SiO₂": {"valence": -0.5, "conduction": 5.86}}, "G₀W₀ from HSE06, in the bulk crystal, on HSE06's scale, with no like correction to the defect's levels": {"known_error": "G₀W₀'s edges aren't shown to be better than the hybrids'. It has no vertex terms or vibrations, its gap of Si is 1.41 eV, or 26% over the 1.12 measured at room temperature, and a start from r²SCAN made seven crystals' gaps 6 to 15% narrower.", "monoclinic HfO₂": {"valence": -0.84, "conduction": 5.76}}}, "lowest held charges as the Fermi level rises through the gap of monoclinic HfO₂": {"HSE06": ["+1", "0", "−1"], "HISS": ["+1", "0", "−1"], "TASK": ["+1", "0", "−1"], "r²SCAN": ["+1", "0"]}, "charge_transition_levels": [{"charges": "+1/0", "eV": {"HSE06": 4.86, "HISS": 5.4, "TASK": 4.72, "r²SCAN": 4.13}, "against monoclinic HfO₂": {"in the gap": ["HSE06", "HISS", "TASK", "r²SCAN"]}, "in_HSE06": {"both_charges_can_be_the_lowest": true, "mass_weighted_distortion_angstrom_root_u": 4.6, "from the edges of monoclinic HfO₂, eV": {"over_valence": 4.86, "under_conduction": 0.82}, "from the edges of amorphous SiO₂, eV": {"over_valence": 5.47, "under_conduction": 2.0}, "at the fixed atoms of charge +1": {"vertical_level_eV": 5.85, "relaxation_energy_eV": 0.99}, "at the fixed atoms of charge 0": {"vertical_level_eV": 3.79, "relaxation_energy_eV": 1.08}, "eV in a cell of twice the area": 4.88}}, {"charges": "0/−1", "eV": {"HSE06": 5.68, "HISS": 6.46, "TASK": 5.29, "r²SCAN": 4.8}, "against monoclinic HfO₂": {"in the gap": ["HSE06", "HISS", "TASK"], "over the conduction edge": ["r²SCAN"]}, "in_HSE06": {"both_charges_can_be_the_lowest": true, "mass_weighted_distortion_angstrom_root_u": 2.5, "from the edges of monoclinic HfO₂, eV": {"over_valence": 5.68, "under_conduction": 0.0}, "from the edges of amorphous SiO₂, eV": {"over_valence": 6.29, "under_conduction": 1.18}, "at the fixed atoms of charge −1": {"vertical_level_eV": 4.79, "relaxation_energy_eV": 0.89}, "eV in a cell of twice the area": 5.66}}], "U = E(q+1) + E(q−1) − 2E(q), in eV, by q": {"0": {"HSE06": 0.82, "HISS": 1.06, "TASK": 0.58, "r²SCAN": 0.67}}, "charge_states": [{"charge": "+1", "formation_energy_eV": {"HSE06": -1.45, "HISS": -2.01, "r²SCAN": -0.65}, "in_HSE06": {"net_spin_moment_mu_B": 0, "atoms": [{"atom": "Ta268", "bonds_angstrom": {"O131": 1.821, "O203": 1.88, "O126": 1.935, "O209": 2.102, "O120": 2.136, "O137": 2.37, "O101": 2.737}, "iao_charge": 1.89}], "new_bonds_angstrom": {"O101–Ta268": 2.74, "O120–Ta268": 2.14, "O126–Ta268": 1.94, "O131–Ta268": 1.82, "O137–Ta268": 2.37, "O203–Ta268": 1.88, "O209–Ta268": 2.1}, "largest_move_of_a_host_atom_angstrom": {"within 5 Å": 0.16, "beyond": 0.07}, "localised_orbitals": [{"eV": 5.47, "spin": "both", "filling": 0.0, "share_on_the_near_atoms": 0.76, "largest_shares": {"Ta268": 0.36, "Hf7": 0.1, "O131": 0.08, "O126": 0.06}}, {"eV": 5.59, "spin": "both", "filling": 0.0, "share_on_the_near_atoms": 0.82, "largest_shares": {"Ta268": 0.45, "O131": 0.07}}, {"eV": 5.65, "spin": "both", "filling": 0.0, "share_on_the_near_atoms": 0.73, "largest_shares": {"Ta268": 0.4}}], "included_correction_for_periodic_images_eV": 0.06, "near_atoms_angstrom": {"Ta268": [0.21, 0.06, -0.08], "O126": [0.31, -1.72, 0.68], "O203": [0.17, -0.54, -1.87], "O131": [2.0, 0.35, -0.23], "O120": [-0.02, 1.51, 1.46], "O209": [-0.41, 1.86, -0.96], "O137": [-2.06, -0.01, -0.77], "O101": [-1.67, -0.5, 1.82], "Si180": [-1.94, 1.46, -1.46], "Si188": [-0.07, -1.57, -3.06], "Hf10": [-3.2, -1.18, 0.57], "Hf9": [-0.9, 3.36, 0.51], "Hf14": [-0.73, -2.12, 2.71], "O99": [2.58, 0.83, 2.44], "Hf20": [-1.56, 1.17, 3.11], "O217": [-2.7, 2.56, -0.52], "Hf7": [3.53, 1.26, 0.66]}}, "change of HSE06's formation energy in a cell of twice the area, eV": -0.02}, {"charge": "0", "formation_energy_eV": {"HSE06": 3.41, "HISS": 3.39, "r²SCAN": 3.47}, "in_HSE06": {"net_spin_moment_mu_B": 1, "atoms": [{"atom": "Ta268", "bonds_angstrom": {"O203": 1.907, "O131": 1.954, "O126": 2.039, "O209": 2.162, "O120": 2.226, "O137": 2.316, "O101": 2.356}, "iao_charge": 1.62}], "new_bonds_angstrom": {"O101–Ta268": 2.36, "O120–Ta268": 2.23, "O126–Ta268": 2.04, "O131–Ta268": 1.95, "O137–Ta268": 2.32, "O203–Ta268": 1.91, "O209–Ta268": 2.16}, "largest_move_of_a_host_atom_angstrom": {"within 5 Å": 0.27, "beyond": 0.07}, "hirshfeld_spins": {"Ta268": 0.68}, "hyperfine_couplings_MHz": [{"atom": "Ta268", "isotope": "Ta-181", "isotropic": -360.5, "principal_values": [-495.3, -324.4, -261.7]}, {"atom": "O131", "isotope": "O-17", "isotropic": 5.3, "principal_values": [-2.0, 8.6, 9.4]}, {"atom": "Hf7", "isotope": "Hf-177", "isotropic": -5.7, "principal_values": [-7.8, -6.0, -3.4]}, {"atom": "O126", "isotope": "O-17", "isotropic": 1.3, "principal_values": [-7.0, 4.9, 6.2]}], "localised_orbitals": [{"eV": 4.34, "spin": "up", "filling": 1.0, "share_on_the_near_atoms": 0.93, "largest_shares": {"Ta268": 0.56}}], "included_correction_for_periodic_images_eV": 0.0, "near_atoms_angstrom": {"Ta268": [0.0, 0.0, 0.0], "O203": [0.11, -0.55, -1.82], "O131": [1.93, 0.28, -0.1], "O126": [0.36, -1.85, 0.79], "O209": [-0.45, 1.9, -0.94], "O120": [-0.04, 1.6, 1.55], "O137": [-2.16, 0.02, -0.84], "O101": [-1.55, -0.45, 1.71], "Si180": [-1.96, 1.51, -1.46], "Si188": [-0.09, -1.56, -3.02], "Hf10": [-3.18, -1.17, 0.54], "Hf14": [-0.67, -2.14, 2.67], "Hf9": [-0.9, 3.36, 0.52], "Hf20": [-1.54, 1.19, 3.1], "Hf7": [3.44, 1.18, 0.61], "O99": [2.62, 0.84, 2.5], "O217": [-2.74, 2.59, -0.51]}}, "change of HSE06's formation energy in a cell of twice the area, eV": 0.0, "higher_forms_without_the_electronic_search": {"r²SCAN": [{"eV_higher": 0.13, "net_spin_moment_mu_B": 1, "new_bonds_angstrom": {"O101–Ta268": 2.41, "O120–Ta268": 2.23, "O126–Ta268": 2.05, "O131–Ta268": 1.89, "O137–Ta268": 2.38, "O203–Ta268": 1.95, "O209–Ta268": 2.12}}, {"eV_higher": 0.79, "net_spin_moment_mu_B": 1, "new_bonds_angstrom": {"Hf2–O131": 2.04, "O101–Ta268": 2.18, "O120–Ta268": 2.18, "O126–Ta268": 1.94, "O137–Ta268": 2.09, "O203–Ta268": 1.9, "O209–Ta268": 2.2}}]}}, {"charge": "−1", "formation_energy_eV": {"HSE06": 9.09, "HISS": 9.85, "r²SCAN": 8.27}, "in_HSE06": {"net_spin_moment_mu_B": 2, "atoms": [{"atom": "Ta268", "bonds_angstrom": {"O203": 1.977, "O131": 2.001, "O126": 2.101, "O209": 2.179, "O120": 2.276, "O137": 2.297, "O101": 2.333}, "iao_charge": 1.34}], "new_bonds_angstrom": {"O101–Ta268": 2.33, "O120–Ta268": 2.28, "O126–Ta268": 2.1, "O131–Ta268": 2.0, "O137–Ta268": 2.3, "O203–Ta268": 1.98, "O209–Ta268": 2.18}, "largest_move_of_a_host_atom_angstrom": {"within 5 Å": 0.35, "beyond": 0.08}, "hirshfeld_spins": {"Ta268": 1.17}, "hyperfine_couplings_MHz": [{"atom": "Ta268", "isotope": "Ta-181", "isotropic": -307.2, "principal_values": [-347.0, -302.6, -272.1]}, {"atom": "Hf10", "isotope": "Hf-177", "isotropic": -5.4, "principal_values": [-7.9, -5.6, -2.6]}, {"atom": "O101", "isotope": "O-17", "isotropic": 1.6, "principal_values": [-1.2, 0.7, 5.2]}, {"atom": "O126", "isotope": "O-17", "isotropic": 1.6, "principal_values": [-1.3, 1.0, 5.0]}], "localised_orbitals": [{"eV": 0.59, "spin": "down", "filling": 1.0, "share_on_the_near_atoms": 0.83, "largest_shares": {"O203": 0.4, "O131": 0.25, "O137": 0.08}}, {"eV": 5.0, "spin": "up", "filling": 1.0, "share_on_the_near_atoms": 0.91, "largest_shares": {"Ta268": 0.5}}, {"eV": 5.2, "spin": "up", "filling": 1.0, "share_on_the_near_atoms": 0.89, "largest_shares": {"Ta268": 0.47}}], "included_correction_for_periodic_images_eV": 0.07, "near_atoms_angstrom": {"Ta268": [-0.09, 0.01, 0.07], "O203": [0.1, -0.62, -1.8], "O131": [1.88, 0.31, -0.04], "O126": [0.28, -1.94, 0.75], "O209": [-0.44, 1.91, -0.94], "O120": [-0.03, 1.68, 1.61], "O137": [-2.19, 0.03, -0.86], "O101": [-1.64, -0.44, 1.75], "Si180": [-1.94, 1.52, -1.46], "Si188": [-0.1, -1.59, -3.0], "Hf10": [-3.17, -1.17, 0.52], "Hf14": [-0.64, -2.12, 2.62], "Hf9": [-0.91, 3.34, 0.53], "Hf7": [3.41, 1.17, 0.61], "Hf20": [-1.52, 1.2, 3.1], "O99": [2.63, 0.86, 2.53], "O217": [-2.75, 2.59, -0.52]}}, "change of HSE06's formation energy in a cell of twice the area, eV": -0.02, "higher_forms_without_the_electronic_search": {"HSE06": [{"eV_higher": 0.05, "net_spin_moment_mu_B": 2, "new_bonds_angstrom": {"Hf2–O131": 2.35, "O120–Ta268": 2.26, "O126–Ta268": 2.12, "O131–Ta268": 2.02, "O203–Ta268": 1.95, "O209–Ta268": 2.11}}], "r²SCAN": [{"eV_higher": 0.09, "net_spin_moment_mu_B": 2, "new_bonds_angstrom": {"Hf2–O131": 2.35, "O120–Ta268": 2.25, "O126–Ta268": 2.11, "O131–Ta268": 2.02, "O203–Ta268": 1.95, "O209–Ta268": 2.11}}, {"eV_higher": 0.15, "net_spin_moment_mu_B": 0, "new_bonds_angstrom": {"O101–Ta268": 2.41, "O120–Ta268": 2.14, "O126–Ta268": 2.01, "O131–Ta268": 1.84, "O203–Ta268": 1.99, "O209–Ta268": 2.1}}, {"eV_higher": 0.21, "net_spin_moment_mu_B": 0, "new_bonds_angstrom": {"O101–Ta268": 2.29, "O120–Ta268": 2.25, "O126–Ta268": 2.07, "O131–Ta268": 2.0, "O137–Ta268": 2.23, "O203–Ta268": 1.93, "O209–Ta268": 2.19}}, {"eV_higher": 0.49, "net_spin_moment_mu_B": 2, "new_bonds_angstrom": {"Hf2–O131": 2.04, "O101–Ta268": 2.24, "O120–Ta268": 2.22, "O126–Ta268": 2.03, "O137–Ta268": 2.17, "O203–Ta268": 1.97, "O209–Ta268": 2.19}}]}}], "to_add_to_HSE06's_formation_energies_eV": {"with Hf from monoclinic HfO₂ that is in equilibrium with the element O": -10.91}, "charges_tried_and_not_held": {"HSE06": {"−2": "an electron lay in the stack's own empty states, wholly or in part"}, "r²SCAN": {"−2": "an electron lay in the stack's own empty states, wholly or in part"}}, "agreement_of_the_functionals": {"formation_energies_of_one_sign": "3 of 3"}, "run_times": ["r²SCAN relaxation in our DFT code (267 atoms): 128 s on 16 vCPUs (AMD EPYC).", "search of the defect's forms with the learned potential PET-MAD, 2 runs (267 atoms): 230 to 247 s each on 16 vCPUs (AMD EPYC).", "r²SCAN single point with a search for lower states in our DFT code (267 atoms): 174 s on 32 vCPUs (AMD EPYC).", "r²SCAN rough single points on the proposed forms in our DFT code, 2 runs (267 atoms): 90 to 343 s each on 16 vCPUs (AMD EPYC 9755, Intel Xeon 6975P-C).", "r²SCAN relaxation in our DFT code, 19 runs (267 atoms): 15 to 59 s each on one H100.", "relaxations with a learned potential, and not DFT, 6 runs (267 atoms): 8 to 17 s each on one shared H100.", "r²SCAN single point with a search for lower states in our DFT code, 3 runs (267 atoms): 18 to 28 s each on one H100.", "HSE06 relaxation in our DFT code (267 atoms): 445 s on 32 vCPUs (AMD EPYC).", "HSE06 single point with a search for lower states in our DFT code (267 atoms): 61 s on one H200.", "HSE06 relaxation in our DFT code, 9 runs (267 to 534 atoms): 24 to 180 s each on one H100.", "HSE06 single point with a search for lower states in our DFT code, 6 runs (267 atoms): 65 to 141 s each on one H100.", "HISS single point with a search for lower states in our DFT code, 3 runs (267 atoms): 87 to 166 s each on one H100.", "HISS single point with a search for lower states in our DFT code (267 atoms): 89 s on one H200.", "TASK single point with a search for lower states in our DFT code, 3 runs (267 atoms): 21 to 32 s each on one H100.", "TASK single point with a search for lower states in our DFT code (267 atoms): 20 s on one H200."]}